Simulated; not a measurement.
{"formula": "MgZnMnSiO6", "space_group": "Cmce", "property": "refractive index and optical absorption", "method": {"name": "r²SCAN+U by independent particles, moved to HSE06's gap, without excitons, local fields, phonons or spin–orbit coupling", "program": "dft", "known_error": "We have no test on magnets, and in our tests on 54 other crystals with direct gaps over 1.2 eV, it missed the refractive index measured below the gap by 3% on average."}, "notes": ["In a magnet one shift for all transitions is crude, and those within an ion's own shell, which colour many such crystals, are missing.", "The onsets share the error of HSE06's gap. In our tests on 44 magnetic insulators of 3d metals, HSE06 missed the measured gap, mostly an edge of absorption, by 0.7 eV on average, and was usually too wide.", "Coordinates of k are in the reciprocal axes of the conventional cell.", "The remaining notes are on the crystal's structure and ground state.", "In our tests on oxides, the gap in r²SCAN with a U missed measured ones by 0.5 eV on average, and was about as often too wide as too narrow.", "r²SCAN+U can choose the wrong magnetic order, or give one to a crystal that really has none."], "caution": "The crystal's structure or ground state is in some doubt; see the notes after the results.", "structure": {"cell": {"a": 5.898, "b": 8.234, "c": 17.515}, "sites": [["Mg", "8c", 0.25, 0.25, 0], ["Zn", "8e", 0.25, 0.1148, 0.25], ["Mn", "8f", 0, 0.0142, 0.5839], ["Si", "8f", 0, 0.1312, 0.8469], ["O", "8d", 0.2938, 0, 0], ["O", "8f", 0, 0.2244, 0.5767], ["O", "8f", 0, 0.2438, 0.4191], ["O", "8f", 0, 0.2585, 0.2698], ["O", "16g", 0.2302, 0.0166, 0.8445]], "relaxed_in": "r²SCAN+U (U = 1.7 eV on Mn)", "starting_structure": "a calculated one from the Materials Project"}, "values": {"refractive_index_at_long_wavelengths": 1.93, "electronic_permittivity": 3.72, "refractive_index_at_589_nm": 1.99, "refractive_index_at_589_nm_by_polarisation": {"along a": 1.97, "along b": 2.0, "along c": 1.99}, "birefringence_at_long_wavelengths": 0.04, "birefringence_at_589_nm": 0.032, "abbe_number": 20, "onset_of_direct_absorption_at_1_per_μm_eV": 3.22, "onset_above_band_gap_eV": 0.09, "onset_of_direct_absorption_at_10_per_μm_eV": 4.13, "direct_absorption_at_589_nm_per_μm": 0, "efficiency_of_an_ideal_solar_cell_0.5_μm_thick_by_direct_absorption_percent": 2.3}, "ground_state": {"method": "r²SCAN+U", "program": "dft", "energy_above_hull_meV_per_atom": 100, "magnetic_order": "ferromagnetic", "kind_of_order_is_decided_in_this_method": false}, "notes_on_the_results": {"notes": ["Every transition is moved up by 1.41 eV, which makes the least direct gap 3.20 eV, as in HSE06. The band gap in HSE06 is 3.13 eV, and without a phonon or the flip of a spin nothing is absorbed between the two.", "The transition across r²SCAN+U's least direct gap, at a point near k = (0.51, 0, 0), is weak: its Kane energy 2|p|²/m is 0.07 eV, as a mean over polarisations (0.22 along a, 0.00 along b and 0.00 along c). The first transition at that point whose mean Kane energy is 1 eV or more lies 2.31 eV higher.", "Some polarisation reaches 1 per μm at 3.20 eV, and at 3.86 eV all of them do, a spread of 0.66 eV. By axis, it is first reached at 3.20 eV along a, 3.86 eV along b and 3.29 eV along c.", "Up to 10 eV, the mean ε₂, smoothed by 0.1 eV, has peaks of 1.1 at 4.2 eV, 3.8 at 5.6 eV and 3.3 at 6.9 eV.", "Sunlight (AM1.5G) offers 1.2 mA/cm² above the band gap of 3.13 eV, of which a film 500 nm thick on a mirror, with no reflection at its front, absorbs 0.9 by direct transitions. With only the radiative loss of a perfect absorber with that gap, a film's efficiency would be 2.3%.", "The remaining notes are on the crystal's structure and ground state.", "The magnetic order is undecided, since the lowest states are too close to rank with confidence.", "The gap depends on the order: in r²SCAN+U and on the same k-points, another state, with opposed spins and no net moment, has a gap that is 0.27 eV wider."]}, "run_times": {"this_property": ["HSE06 single point with band energies (40 atoms, 16 k-points, bands at 4 k-points, spin-polarised): 54 s on 16 vCPUs (AMD EPYC).", "r²SCAN+U single point with independent-particle optics (40 atoms, 128 k-points, 281 bands, k·p interpolation between the k-points, spin-polarised): 1.9 min on 16 vCPUs (AMD EPYC).", "r²SCAN+U single point with independent-particle optics (40 atoms, 128 k-points, 1 k-point for the optics, 73 empty bands, spin-polarised): 58 s on 16 vCPUs (AMD EPYC).", "Together these used 60 vCPU-minutes."]}}